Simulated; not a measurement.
{"formula": "TiFe5Al4", "space_group": "P4/mmm", "property": "magnetic moments under pressure", "method": {"name": "r²SCAN, from cells of slightly less and more volume with the shape and atoms relaxed, at 0 K", "program": "dft", "known_error": "In our tests of r²SCAN on three strongly magnetic metals, the net moment's fall with pressure was within 12% of the measured one in two of them, but three times too small in YFe₂, and in 29 crystals whose d ln m/d ln V was 1 or more, another meta-GGA found no magnetic order in half, and typically differed by a factor of two in the rest."}, "notes": ["The remaining notes are on the crystal's structure and ground state.", "r²SCAN puts the magnetic metals Cr, Fe and Co too low in energy beside many of their compounds, so one that has been made can seem unstable, most of all where that element is among its competing phases.", "r²SCAN can give a metal moments that are too large, or that the real one lacks, and can choose the wrong order."], "caution": "The crystal's structure or ground state is in some doubt; see the notes after the results.", "structure": {"cell": {"a": 2.899, "c": 14.737}, "sites": [["Ti", "1a", 0, 0, 0], ["Fe", "1d", 0.5, 0.5, 0.5], ["Fe", "2h", 0.5, 0.5, 0.0987], ["Fe", "2h", 0.5, 0.5, 0.2971], ["Al", "2g", 0, 0, 0.1918], ["Al", "2g", 0, 0, 0.3988]], "relaxed_in": "r²SCAN", "starting_structure": "a calculated one from the Alexandria database"}, "values": {"log_moment_slope_with_log_volume": 2.62, "hydrostatic_bulk_modulus_GPa": 137}, "ground_state": {"method": "r²SCAN", "program": "dft", "energy_above_hull_meV_per_atom": 91, "magnetic_order": "antiferromagnetic"}, "notes_on_the_results": {"notes": ["With 2% less and more volume (steps of 0.02 in ln V), and the shape and atoms relaxed, in the same magnetic order, the pressure changes by +2.87 and −2.59 GPa, which is a bulk modulus of 137 GPa. Each 1% of volume changes a by 0.29% and c by 0.41%.", "The integral of the spin density's size, which is 0.84 μB per atom, changes by −5.07% when squeezed and by +5.41% when stretched, so d ln m/d ln V is 2.62.", "The remaining notes are on the crystal's structure and ground state.", "In its magnetic order, a distortion strains the crystal by up to 1.7%, which is averaged out in the structure that is given."]}, "run_times": {"this_property": ["r²SCAN relaxation in a fixed cell, 8 runs (20 atoms, 378 k-points, spin-polarised): from 74 s (3 steps) to 2.4 min (4 steps) on 16 vCPUs (AMD EPYC), summing to 14 min."]}}